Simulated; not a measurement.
{"formula": "Ba3SiI2", "space_group": "Fddd", "property": "surface energy and band edges", "of": {"face": "(1 1 1)", "termination": "Ba, with I at 0.09 Å beneath it as cut"}, "method": {"name": "r²SCAN+rVV10 on a slab, with HSE06 for the band edges that are marked so", "program": "dft", "known_error": "In our tests on ten faces, ionisation energies were on average 0.4 eV off in HSE06 and 0.8 in r²SCAN, and up to 1.1 and 1.7 too low (MgO), and seven faces' affinities 0.3 and 0.4 eV off on average, and up to 0.9 and 1.2; the surface energy is untested."}, "notes": ["The cut breaks 12.1 Ba–I (3.54 to 3.79 Å) and 1.5 Ba–Si (3.24 Å) bonds per nm², for the two new faces together.", "The slab is bare and stoichiometric. A learned potential (PET-OMat) chose its cut and starting positions, from which r²SCAN+rVV10 relaxed it, with its middle held. A reconstruction may have been missed.", "The values leave out spin–orbit coupling."], "caution": "The crystal's structure or ground state is in some doubt; see the notes after the results.", "values": {"surface_energy_J_per_m2": 0.49, "ionisation_energy_eV": 2.5, "electron_affinity_eV": 2.22, "ionisation_energy_hse06_eV": 2.58, "electron_affinity_hse06_eV": 2.0, "gap_at_face_eV": 0.28, "tensile_surface_stress_averaged_over_directions_N_per_m": -0.1, "outer_atoms_move_out_from_slab_middle_A": {"Ba": -0.3}}, "structure": {"origin_choice": 2, "cell": {"a": 10.042, "b": 14.042, "c": 29.523}, "sites": [["Ba", "16e", 0.3347, 0.125, 0.125], ["Ba", "32h", 0.1099, 0.357, 0.2158], ["Si", "16g", 0.125, 0.125, 0.0408], ["I", "16g", 0.125, 0.125, 0.3789], ["I", "16g", 0.125, 0.125, 0.5479]], "relaxed_in": "r²SCAN+rVV10", "starting_structure": "a measured one from the Crystallography Open Database", "slab": {"atoms": 72, "thickness_A": 23.6, "surface_cell": {"a": 8.63, "b": 15.59, "gamma": 100.8}}}, "ground_state": {"method": "r²SCAN+rVV10", "program": "dft", "energy_above_hull_meV_per_atom": 0, "magnetic_order": "none"}, "notes_on_the_results": {"notes": ["The remaining notes are on the crystal's structure and ground state.", "The ground state's band edges weren't searched for again with spin–orbit coupling, so its gap with that may be too wide.", "In r²SCAN+rVV10, a gap as narrow as this crystal's is often half the real one, or less."]}, "run_times": {"this_property": ["The learned potential PET-OMat, first guess at the structure, which DFT may not use (24 atoms): 8 s on 4 vCPUs (AMD EPYC).", "The learned potential PET-OMat, screening and relaxations of candidate slabs, 3 runs (at most 128 atoms): from 56 s (1 face) to 5.1 min (14 faces) on 16 vCPUs (AMD EPYC), summing to 8.4 min.", "r²SCAN+rVV10 relaxation in a fixed cell, 6 runs (cell with vacuum): from 32 s (24 atoms, 9 k-points, 5 steps) to 1.8 min (72 atoms, 6 k-points, 6 steps) on 16 vCPUs (AMD EPYC), summing to 6.9 min.", "r²SCAN+rVV10 single point, 14 runs: from 16 s (24 atoms, 16 k-points, cell with vacuum) to 3.0 min (48 atoms, 49 k-points, cell with vacuum) on 16 vCPUs, summing to 13 min.", "r²SCAN+rVV10 single point (24 atoms, 4 k-points, cell with vacuum): 15 s on 4 vCPUs (AMD EPYC).", "r²SCAN+rVV10 single point with band energies, 4 runs: from 14 s (24 atoms, 25 k-points, bands at 1 k-point) to 3.5 min (72 atoms, 8 k-points, bands at 17 k-points, cell with vacuum) on 16 vCPUs, summing to 8.1 min.", "HSE06 single point with band energies, 2 runs (24 atoms, 9 k-points): 25 s (bands at 3 k-points) and 28 s (bands at 4 k-points) on 32 vCPUs (AMD EPYC).", "HSE06 single point, 3 runs (4 k-points, cell with vacuum): from 49 s (24 atoms) to 3.5 min (48 atoms) on 16 vCPUs (AMD EPYC), summing to 7.8 min.", "Together these used 12 vCPU-hours.", "These runs were for 4 cuts of its faces together."]}}